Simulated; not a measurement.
{"formula": "Ag2AlF5", "space_group": "Immm", "property": "spin–orbit splittings at the band edges", "method": {"name": "r²SCAN with spin–orbit coupling", "program": "dft", "known_error": "In our tests on 11 semiconductors with no atom heavier than tellurium, r²SCAN's split-off energies were typically 5% under the measured ones (in Carrier and Wei, arXiv:cond-mat/0403409), while its gaps are usually too narrow, and its spin splittings have had only one test against measurement (Sakano et al., arXiv:1205.3005)."}, "notes": ["The bands, and so the gap, were made self-consistent with spin–orbit coupling, with no atom moved.", "The crystal has an inversion, which with time reversal keeps every level twofold, so no band's spins are split.", "Coordinates of k are in the reciprocal axes of the conventional cell.", "The remaining notes are on the crystal's structure and ground state.", "r²SCAN puts Cu's and Ag's filled d levels too high, so such a compound's gap is typically 1 to 2 eV too narrow, and can close."], "values": {"r²SCAN_gap_without_the_coupling_eV": 2.0, "r²SCAN_gap_with_the_coupling_eV": 1.95, "valence_top_at": "zone-boundary point k = (0, 0, 1)", "conduction_bottom_at": "Γ", "valence_spin_splitting_meV": 0, "valence_spin_splitting_coefficient_α_eV_Å": 0, "conduction_spin_splitting_meV": 0, "conduction_spin_splitting_coefficient_α_eV_Å": 0}, "structure": {"cell": {"a": 3.689, "b": 5.639, "c": 9.931}, "sites": [["Ag", "4i", 0, 0, 0.3527], ["Al", "2a", 0, 0, 0], ["F", "2b", 0, 0.5, 0.5], ["F", "8l", 0, 0.2247, 0.128]], "relaxed_in": "r²SCAN", "starting_structure": "a calculated one from the Alexandria database"}, "ground_state": {"method": "r²SCAN", "program": "dft", "energy_above_hull_meV_per_atom": 0, "magnetic_order": "none"}, "notes_on_the_results": {"notes": ["Without the coupling, neither edge is a threefold level that lies clear of the other bands, so no split-off energy is given."]}, "run_times": {"this_property": ["r²SCAN+SOC single point with band energies (8 atoms, 96 k-points, with a search for the band edges over many further k-points): 8 s on 16 vCPUs (AMD EPYC)."]}}